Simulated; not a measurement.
{"formula": "Ti2V2Mo3", "space_group": "R-3m", "property": "plasma frequency and Fermi velocity", "method": {"name": "r²SCAN", "program": "The DFT code and BoltzTraP2 26.3.1", "known_error": "In our tests on 28 metals, its plasma frequencies missed the measured ones by 13% in the median and were mostly too high, most of all in the magnets Fe and FeSn, at 1.7 and 2.6 times the measured."}, "notes": ["BoltzTraP2 interpolated the bands from 1513 irreducible k-points. The sums over the Fermi surface are at 300 K, without spin–orbit coupling. The plasma frequency is Drude's, unscreened. All electrons are taken to have one mean free path λ, which isn't calculated. Correlations that make electrons heavier are left out.", "These are the figures of the magnetic order that is given, and can change much with that order.", "The remaining notes are on the crystal's structure and ground state.", "r²SCAN can give a metal moments that are too large, or that the real one lacks, and can choose the wrong order."], "structure": {"cell": {"a": 4.387, "c": 19.275}, "sites": [["Ti", "6c", 0, 0, 0.4258], ["V", "6c", 0, 0, 0.2872], ["Mo", "3a", 0, 0, 0], ["Mo", "6c", 0, 0, 0.1457]], "relaxed_in": "r²SCAN", "starting_structure": "a calculated one from the Alexandria database"}, "values": {"plasma_frequency_eV": 4.6, "rms_fermi_velocity_1e5_m_per_s": 3.72, "resistivity_times_mean_free_path_1e-16_ohm_m2": 9.7, "lowest_plasma_frequency_eV": 4.37, "highest_plasma_frequency_eV": 4.72, "resistivity_times_mean_free_path_along_best_axis_1e-16_ohm_m2": 9.28, "resistivity_times_mean_free_path_along_worst_axis_1e-16_ohm_m2": 10.6, "spin_polarisation_of_current_percent": 20}, "ground_state": {"method": "r²SCAN", "program": "dft", "energy_above_hull_meV_per_atom": 38, "magnetic_order": "ferromagnetic"}, "notes_on_the_results": {"notes": ["The plasma frequency is 4.72 eV in the ab plane and 4.37 along c, with a root mean square of 4.60.", "The resistivity times λ is 9.28 × 10⁻¹⁶ Ω m² in the ab plane and 10.6 along c, with a harmonic mean of 9.70.", "The mean plasma frequency is 3.56 eV for the majority spin and 2.92 eV for the minority spin, which add in squares. In these sums the two spins have 0.27 and 0.63 states per eV and atom, with root-mean-square velocities of 5.27 and 2.82 × 10⁵ m/s. With one relaxation time, the current's spin polarisation is 20%, in favour of the majority spin."]}, "run_times": {"this_property": ["r²SCAN single point with band energies, 8 runs (7 atoms, 864 k-points, spin-polarised): from 8 s (bands at 98 k-points) to 25 s (bands at 756 k-points) on 16 vCPUs, summing to 2.2 min.", "BoltzTraP2, band interpolation and Boltzmann transport, 4 runs (7 atoms): from 10 s (14 bands, 98 irreducible k-points) to 18 s (14 bands, 1,513 irreducible k-points) on 4 vCPUs, summing to 51 s.", "Together these used 39 vCPU-minutes."]}}